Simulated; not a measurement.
{"formula": "BeHBr", "space_group": "Cmc2_1", "property": "refractive index and optical absorption", "method": {"name": "r²SCAN+rVV10 by independent particles, moved to HSE06's gap, without excitons, local fields, phonons or spin–orbit coupling", "program": "dft", "known_error": "In our tests on 54 crystals with direct gaps over 1.2 eV, it missed the refractive index measured below the gap by 3% on average, while Abbe numbers were about a quarter too high, and absorption near the edge was often only half the measured."}, "notes": ["Local fields would lower the index and the absorption most for light polarised perpendicular to its layers. In our tests on four layered semiconductors, that index less the one within the layers was 0.2 to 0.6 too high, so a large birefringence may be half the real one, and a small one many times too small or of the wrong sign.", "The onsets rest on HSE06's gap, which is too narrow in such halides, and leave out excitons, which lower a real edge and so take back part of that error. In our tests on five, that gap lay from 1.5 eV under the measured edge of absorption to 0.3 above it.", "Coordinates of k are in the reciprocal axes of the conventional cell.", "The remaining notes are on the crystal's structure and ground state.", "The gap in r²SCAN+rVV10 is typically 20 to 30% too narrow, by our tests."], "structure": {"cell": {"a": 3.497, "b": 13.547, "c": 4.137}, "sites": [["Be", "4a", 0, 0.0547, 0], ["H", "4a", 0, 0.038, 0.3403], ["Br", "4a", 0, 0.3546, 0.3888]], "relaxed_in": "r²SCAN+rVV10", "starting_structure": "a guess, made by putting other elements into another crystal's structure, and relaxing or resizing it with learned potentials"}, "values": {"refractive_index_at_long_wavelengths": 1.81, "electronic_permittivity": 3.27, "refractive_index_at_589_nm": 1.84, "refractive_index_at_589_nm_by_polarisation": {"along a": 1.92, "along b": 1.82, "along c": 1.77}, "birefringence_at_long_wavelengths": 0.142, "birefringence_at_589_nm": 0.151, "abbe_number": 40, "onset_of_direct_absorption_at_1_per_μm_eV": 6.22, "onset_above_band_gap_eV": 0.19, "onset_of_direct_absorption_at_10_per_μm_eV": 6.86, "direct_absorption_at_589_nm_per_μm": 0, "efficiency_of_an_ideal_solar_cell_0.5_μm_thick_by_direct_absorption_percent": 0.0}, "ground_state": {"method": "r²SCAN+rVV10", "program": "dft", "energy_above_hull_meV_per_atom": 0, "magnetic_order": "none"}, "notes_on_the_results": {"notes": ["Every transition is moved up by 0.63 eV, which makes the least direct gap 6.21 eV, as in HSE06. The band gap in HSE06 is 6.03 eV, and without phonons nothing is absorbed between the two.", "The transition across r²SCAN+rVV10's least direct gap, at a point near k = (0, 0.95, 0.13), is allowed: its Kane energy 2|p|²/m is 1.53 eV, as a mean over polarisations (0.00 along a, 0.08 along b and 4.5 along c).", "Some polarisation reaches 1 per μm at 6.21 eV, and at 6.58 eV all of them do, a spread of 0.37 eV. By axis, it is first reached at 6.58 eV along a, 6.31 eV along b and 6.21 eV along c.", "Up to 13 eV, the mean ε₂, smoothed by 0.1 eV, has a peak of 8.8 at 8.7 eV."]}, "run_times": {"this_property": ["HSE06 single point with band energies (6 atoms, 72 k-points, bands at 6 k-points): 12 s on 16 vCPUs (Intel Xeon).", "r²SCAN+rVV10 single point with independent-particle optics (6 atoms, 200 k-points, 100-point k-mesh for the optics, 33 bands, k·p interpolation between the k-points): 41 s on 4 vCPUs (Intel Xeon).", "r²SCAN+rVV10 single point with independent-particle optics (6 atoms, 200 k-points, 1 k-point for the optics, 15 empty bands): 18 s on 4 vCPUs (Intel Xeon).", "Together these used 7.1 vCPU-minutes."]}}